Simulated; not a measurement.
{"material": "amorphous Tm₀.₉Ti₀.₁O₁.₅₅ on 4H-SiC", "family": "amorphous insulators on GaN and silicon carbide", "design": {"channel": "4H-SiC", "host": "Tm", "guest": "Ti", "share": 0.1, "nitrogen": 0}, "what": "one periodic stack of partly crystallised Tm₀.₉Ti₀.₁O₁.₅₅ and 4H-SiC(0001), with two interfaces", "formula": "Ti4Tm32C120H24O68Si120", "method": "Quenched from the melt with the learned potential PET-MAD, and partly relaxed in r²SCAN (our DFT code) with the channel's inner planes held. The barriers use this stack's line-up, HSE06 edges for the channel, and dielectric-dependent PBE0 edges for the vibrating glass. The channel is two mirrored halves, whose backs are capped with hydrogen and face each other across a gap.", "check_against_measurements": {"summary": "Barriers for holes were compared with 18 photoemission values from three groups, mostly of simple oxides on GaN. A change of insulator within one group's values was 0.63 eV off, against 1.03 eV for predicting no change, but among the metal oxides alone it was hardly better than predicting no change. Barriers for electrons failed the same check (1.6 eV off, no better than no change), and oxynitrides, the interface's own dipole and the other properties are unchecked.", "properties": {"barrier for holes": {"bar": "missed, with an error in a change of 0.63 eV, where 0.5 was allowed and predicting no change gives 1.03", "least_change_taken_as_resolved": "0.65 eV"}}, "failed": {"barrier for electrons": "an error in a change of 1.63 eV, against a bar of 0.50 and 1.60 for predicting no change"}}, "known_limit": "Against 12 measured cases on GaN and SiC, ten of this method's conduction edges were within about 0.8 eV, as often high as low. MgO's was about 3 eV too low, and that of an oxide of Al and Ti 1.5 eV too high. So a change in the barrier for electrons between insulators was no better than predicting none. Where our DFT code holds a lanthanide's 4f shell in the core, it uses pslibrary's PAW files with an added f projector. That projector was set by agreement with VASP, so a repeat in VASP isn't wholly independent.", "caveats": ["The learned potential treated Tm as Lu. DFT has Tm with its 4f shell in the core, so the edges leave out any 4f levels.", "By our own rule, a cell is partly crystallised if its cations' strongest Bragg peak is over half a perfect crystal's. Glassy ones have 0.15 to 0.4 of it, and some lie between.", "The hybrid's gaps of these glasses can miss those of real films by about 2 eV either way. Silica's is 9.9 eV against a measured 8.9 (Afanas'ev and Stesmans, 2000), and MgO's barriers on GaN are 2.3 eV for holes and 0.1 for electrons, against a measured 1.2 and 2.8 (Supardan and colleagues, 2019)."], "quench_ps": 13.8, "partly_crystallised": true, "strongest_bragg_peak_of_the_cations": 0.552, "barriers_ev": {"electrons": 0.145, "holes": 2.383}, "r2scan_gap_at_one_k_point_ev": 1.586, "largest_force_left_ev_angstrom": 0.079, "structure_from_learned_potential": {"lattice_angstrom": [[9.228, 5.328, 0.0], [-9.228, 5.328, 0.0], [0.0, 0.0, 44.005]], "sites_fractional": [["Si", 0.0035, 0.506, 0.6227], ["Si", 0.1759, 0.836, 0.6222], ["Si", 0.9988, 0.9976, 0.6237], ["Si", 0.1655, 0.3322, 0.6244], ["Si", 0.3329, 0.6674, 0.6223], ["Si", 0.3277, 0.1646, 0.6212], ["Si", 0.5039, 0.504, 0.6236], ["Si", 0.6609, 0.8369, 0.6237], ["Si", 0.503, 0.0108, 0.621], ["Si", 0.669, 0.3383, 0.6219], ["Si", 0.8322, 0.6687, 0.6221], ["Si", 0.8354, 0.1709, 0.6244], ["C", 0.169, 0.6682, 0.6076], ["C", 0.3347, 0.0036, 0.6068], ["C", 0.1617, 0.1658, 0.6085], ["C", 0.3339, 0.4992, 0.6095], ["C", 0.4978, 0.8377, 0.6083], ["C", 0.499, 0.3347, 0.609], ["C", 0.6662, 0.6714, 0.6088], ["C", 0.8329, 0.0013, 0.61], ["C", 0.6722, 0.1731, 0.608], ["C", 0.8346, 0.5039, 0.608], ["C", 0.0033, 0.8343, 0.6093], ["C", 0.0017, 0.3359, 0.6094], ["Si", 0.167, 0.6668, 0.5652], ["Si", 0.3333, 0.0003, 0.5648], ["Si", 0.1651, 0.1664, 0.5656], ["Si", 0.3331, 0.4994, 0.5661], ["Si", 0.4995, 0.8339, 0.5655], ["Si", 0.4998, 0.3338, 0.5657], ["Si", 0.6663, 0.6676, 0.5657], ["Si", 0.8333, 0.0003, 0.5663], ["Si", 0.6682, 0.168, 0.5653], ["Si", 0.8337, 0.5006, 0.5654], ["Si", 0.0007, 0.8336, 0.5659], ["Si", 0.0003, 0.3335, 0.5661], ["C", 0.1667, 0.5, 0.5514], ["C", 0.3333, 0.8333, 0.5514], ["C", 0.1667, 1.0, 0.5514], ["C", 0.3333, 0.3333, 0.5514], ["C", 0.5, 0.6667, 0.5514], ["C", 0.5, 0.1667, 0.5514], ["C", 0.6667, 0.5, 0.5514], ["C", 0.8333, 0.8333, 0.5514], ["C", 0.6667, 1.0, 0.5514], ["C", 0.8333, 0.3333, 0.5514], ["C", 0.0, 0.6667, 0.5514], ["C", 0.0, 0.1667, 0.5514], ["Si", 0.1667, 0.5, 0.5083], ["Si", 0.3333, 0.8333, 0.5083], ["Si", 0.1667, 1.0, 0.5083], ["Si", 0.3333, 0.3333, 0.5083], ["Si", 0.5, 0.6667, 0.5083], ["Si", 0.5, 0.1667, 0.5083], ["Si", 0.6667, 0.5, 0.5083], ["Si", 0.8333, 0.8333, 0.5083], ["Si", 0.6667, 1.0, 0.5083], ["Si", 0.8333, 0.3333, 0.5083], ["Si", 0.0, 0.6667, 0.5083], ["Si", 0.0, 0.1667, 0.5083], ["C", 0.1667, 0.6667, 0.494], ["C", 0.3333, 0.0, 0.494], ["C", 0.1667, 0.1667, 0.494], ["C", 0.3333, 0.5, 0.494], ["C", 0.5, 0.8333, 0.494], ["C", 0.5, 0.3333, 0.494], ["C", 0.6667, 0.6667, 0.494], ["C", 0.8333, 0.0, 0.494], ["C", 0.6667, 0.1667, 0.494], ["C", 0.8333, 0.5, 0.494], ["C", 0.0, 0.8333, 0.494], ["C", 0.0, 0.3333, 0.494], ["Si", 0.1667, 0.6667, 0.4511], ["Si", 0.3333, 0.0, 0.4511], ["Si", 0.1667, 0.1667, 0.4511], ["Si", 0.3333, 0.5, 0.4511], ["Si", 0.5, 0.8333, 0.4511], ["Si", 0.5, 0.3333, 0.4511], ["Si", 0.6667, 0.6667, 0.4511], ["Si", 0.8333, 0.0, 0.4511], ["Si", 0.6667, 0.1667, 0.4511], ["Si", 0.8333, 0.5, 0.4511], ["Si", 0.0, 0.8333, 0.4511], ["Si", 0.0, 0.3333, 0.4511], ["C", 1.0, 0.5, 0.4369], ["C", 0.1667, 0.8333, 0.4369], ["C", 0.0, 0.0, 0.4369], ["C", 0.1667, 0.3333, 0.4369], ["C", 0.3333, 0.6667, 0.4369], ["C", 0.3333, 0.1667, 0.4369], ["C", 0.5, 0.5, 0.4369], ["C", 0.6667, 0.8333, 0.4369], ["C", 0.5, 1.0, 0.4369], ["C", 0.6667, 0.3333, 0.4369], ["C", 0.8333, 0.6667, 0.4369], ["C", 0.8333, 0.1667, 0.4369], ["Si", 1.0, 0.5, 0.3939], ["Si", 0.1667, 0.8333, 0.3939], ["Si", 0.0, 0.0, 0.3939], ["Si", 0.1667, 0.3333, 0.3939], ["Si", 0.3333, 0.6667, 0.3939], ["Si", 0.3333, 0.1667, 0.3939], ["Si", 0.5, 0.5, 0.3939], ["Si", 0.6667, 0.8333, 0.3939], ["Si", 0.5, 1.0, 0.3939], ["Si", 0.6667, 0.3333, 0.3939], ["Si", 0.8333, 0.6667, 0.3939], ["Si", 0.8333, 0.1667, 0.3939], ["C", 0.1667, 0.6667, 0.3796], ["C", 0.3333, 0.0, 0.3796], ["C", 0.1667, 0.1667, 0.3796], ["C", 0.3333, 0.5, 0.3796], ["C", 0.5, 0.8333, 0.3796], ["C", 0.5, 0.3333, 0.3796], ["C", 0.6667, 0.6667, 0.3796], ["C", 0.8333, 0.0, 0.3796], ["C", 0.6667, 0.1667, 0.3796], ["C", 0.8333, 0.5, 0.3796], ["C", 0.0, 0.8333, 0.3796], ["C", 0.0, 0.3333, 0.3796], ["H", 0.1667, 0.6667, 0.3552], ["H", 0.3333, 0.0, 0.3552], ["H", 0.1667, 0.1667, 0.3552], ["H", 0.3333, 0.5, 0.3552], ["H", 0.5, 0.8333, 0.3552], ["H", 0.5, 0.3333, 0.3552], ["H", 0.6667, 0.6667, 0.3552], ["H", 0.8333, 0.0, 0.3552], ["H", 0.6667, 0.1667, 0.3552], ["H", 0.8333, 0.5, 0.3552], ["H", 0.0, 0.8333, 0.3552], ["H", 0.0, 0.3333, 0.3552], ["Si", 0.9974, 0.5037, 0.0009], ["Si", 0.1655, 0.8371, 0.9991], ["Si", 0.9932, 0.003, 0.0005], ["Si", 0.1654, 0.338, 0.9976], ["Si", 0.3306, 0.6688, 0.999], ["Si", 0.328, 0.1682, 0.0006], ["Si", 0.4956, 0.4987, 0.999], ["Si", 0.6557, 0.8264, 0.0003], ["Si", 0.5015, 0.0097, 0.0001], ["Si", 0.6717, 0.3411, 0.0004], ["Si", 0.8288, 0.6699, 0.9987], ["Si", 0.8332, 0.1745, 0.0007], ["C", 0.1651, 0.6703, 0.0135], ["C", 0.3313, 0.0027, 0.0143], ["C", 0.1622, 0.1697, 0.0138], ["C", 0.3312, 0.5025, 0.0135], ["C", 0.4954, 0.8372, 0.0138], ["C", 0.499, 0.3335, 0.0135], ["C", 0.6618, 0.6652, 0.0147], ["C", 0.8255, 0.0008, 0.0133], ["C", 0.668, 0.1728, 0.0148], ["C", 0.8335, 0.5063, 0.0148], ["C", 0.9984, 0.8371, 0.0133], ["C", 0.0002, 0.3372, 0.0142], ["Si", 0.1666, 0.6674, 0.0569], ["Si", 0.3328, 0.0002, 0.0572], ["Si", 0.1659, 0.1675, 0.057], ["Si", 0.333, 0.5005, 0.0566], ["Si", 0.4989, 0.8337, 0.0569], ["Si", 0.5001, 0.3335, 0.0569], ["Si", 0.6656, 0.666, 0.0571], ["Si", 0.8318, 0.0, 0.057], ["Si", 0.667, 0.1677, 0.0575], ["Si", 0.8332, 0.5012, 0.0574], ["Si", 0.9998, 0.8338, 0.0567], ["Si", 0.0004, 0.334, 0.0572], ["C", 0.1667, 0.5, 0.0714], ["C", 0.3333, 0.8333, 0.0714], ["C", 0.1667, 1.0, 0.0714], ["C", 0.3333, 0.3333, 0.0714], ["C", 0.5, 0.6667, 0.0714], ["C", 0.5, 0.1667, 0.0714], ["C", 0.6667, 0.5, 0.0714], ["C", 0.8333, 0.8333, 0.0714], ["C", 0.6667, 1.0, 0.0714], ["C", 0.8333, 0.3333, 0.0714], ["C", 0.0, 0.6667, 0.0714], ["C", 0.0, 0.1667, 0.0714], ["Si", 0.1667, 0.5, 0.1144], ["Si", 0.3333, 0.8333, 0.1144], ["Si", 0.1667, 1.0, 0.1144], ["Si", 0.3333, 0.3333, 0.1144], ["Si", 0.5, 0.6667, 0.1144], ["Si", 0.5, 0.1667, 0.1144], ["Si", 0.6667, 0.5, 0.1144], ["Si", 0.8333, 0.8333, 0.1144], ["Si", 0.6667, 1.0, 0.1144], ["Si", 0.8333, 0.3333, 0.1144], ["Si", 0.0, 0.6667, 0.1144], ["Si", 0.0, 0.1667, 0.1144], ["C", 0.1667, 0.6667, 0.1288], ["C", 0.3333, 0.0, 0.1288], ["C", 0.1667, 0.1667, 0.1288], ["C", 0.3333, 0.5, 0.1288], ["C", 0.5, 0.8333, 0.1288], ["C", 0.5, 0.3333, 0.1288], ["C", 0.6667, 0.6667, 0.1288], ["C", 0.8333, 0.0, 0.1288], ["C", 0.6667, 0.1667, 0.1288], ["C", 0.8333, 0.5, 0.1288], ["C", 0.0, 0.8333, 0.1288], ["C", 0.0, 0.3333, 0.1288], ["Si", 0.1667, 0.6667, 0.1717], ["Si", 0.3333, 0.0, 0.1717], ["Si", 0.1667, 0.1667, 0.1717], ["Si", 0.3333, 0.5, 0.1717], ["Si", 0.5, 0.8333, 0.1717], ["Si", 0.5, 0.3333, 0.1717], ["Si", 0.6667, 0.6667, 0.1717], ["Si", 0.8333, 0.0, 0.1717], ["Si", 0.6667, 0.1667, 0.1717], ["Si", 0.8333, 0.5, 0.1717], ["Si", 0.0, 0.8333, 0.1717], ["Si", 0.0, 0.3333, 0.1717], ["C", 1.0, 0.5, 0.1858], ["C", 0.1667, 0.8333, 0.1858], ["C", 0.0, 0.0, 0.1858], ["C", 0.1667, 0.3333, 0.1858], ["C", 0.3333, 0.6667, 0.1858], ["C", 0.3333, 0.1667, 0.1858], ["C", 0.5, 0.5, 0.1858], ["C", 0.6667, 0.8333, 0.1858], ["C", 0.5, 1.0, 0.1858], ["C", 0.6667, 0.3333, 0.1858], ["C", 0.8333, 0.6667, 0.1858], ["C", 0.8333, 0.1667, 0.1858], ["Si", 1.0, 0.5, 0.2289], ["Si", 0.1667, 0.8333, 0.2289], ["Si", 0.0, 0.0, 0.2289], ["Si", 0.1667, 0.3333, 0.2289], ["Si", 0.3333, 0.6667, 0.2289], ["Si", 0.3333, 0.1667, 0.2289], ["Si", 0.5, 0.5, 0.2289], ["Si", 0.6667, 0.8333, 0.2289], ["Si", 0.5, 1.0, 0.2289], ["Si", 0.6667, 0.3333, 0.2289], ["Si", 0.8333, 0.6667, 0.2289], ["Si", 0.8333, 0.1667, 0.2289], ["C", 0.1667, 0.6667, 0.2432], ["C", 0.3333, 0.0, 0.2432], ["C", 0.1667, 0.1667, 0.2432], ["C", 0.3333, 0.5, 0.2432], ["C", 0.5, 0.8333, 0.2432], ["C", 0.5, 0.3333, 0.2432], ["C", 0.6667, 0.6667, 0.2432], ["C", 0.8333, 0.0, 0.2432], ["C", 0.6667, 0.1667, 0.2432], ["C", 0.8333, 0.5, 0.2432], ["C", 0.0, 0.8333, 0.2432], ["C", 0.0, 0.3333, 0.2432], ["H", 0.1667, 0.6667, 0.2675], ["H", 0.3333, 0.0, 0.2675], ["H", 0.1667, 0.1667, 0.2675], ["H", 0.3333, 0.5, 0.2675], ["H", 0.5, 0.8333, 0.2675], ["H", 0.5, 0.3333, 0.2675], ["H", 0.6667, 0.6667, 0.2675], ["H", 0.8333, 0.0, 0.2675], ["H", 0.6667, 0.1667, 0.2675], ["H", 0.8333, 0.5, 0.2675], ["H", 0.0, 0.8333, 0.2675], ["H", 0.0, 0.3333, 0.2675], ["O", 0.2589, 0.701, 0.9], ["O", 0.3639, 0.3194, 0.7081], ["Tm", 0.2663, 0.1868, 0.7935], ["Tm", 0.479, 0.1957, 0.6882], ["O", 0.5265, 0.3858, 0.9008], ["Tm", 0.527, 0.0396, 0.8129], ["O", 0.3159, 0.163, 0.963], ["O", 0.437, 0.1285, 0.7785], ["O", 0.0281, 0.4286, 0.7879], ["O", 0.3201, 0.2255, 0.8393], ["O", 0.378, 0.9389, 0.8468], ["Tm", 0.692, 0.561, 0.6978], ["O", 0.146, 0.9469, 0.7892], ["O", 0.8373, 0.1752, 0.662], ["Tm", 0.8131, 0.9836, 0.6918], ["O", 0.9863, 0.4939, 0.9636], ["O", 0.6434, 0.846, 0.6606], ["O", 0.6707, 0.3463, 0.6593], ["O", 0.2384, 0.3626, 0.7758], ["O", 0.9034, 0.5878, 0.7119], ["Tm", 0.0153, 0.2536, 0.761], ["Tm", 0.649, 0.6167, 0.9309], ["O", 0.6985, 0.2521, 0.9078], ["Tm", 0.2581, 0.5784, 0.7949], ["Tm", 0.2449, 0.503, 0.9255], ["O", 0.649, 0.9611, 0.8437], ["O", 0.7325, 0.8477, 0.7813], ["O", 0.4225, 0.6808, 0.7192], ["Tm", 0.2609, 0.0294, 0.865], ["O", 0.9899, 0.1044, 0.7244], ["Tm", 0.7099, 0.4167, 0.8737], ["O", 0.447, 0.6069, 0.8964], ["O", 0.5184, 0.5155, 0.6613], ["O", 0.8732, 0.6821, 0.7831], ["O", 0.8267, 0.6698, 0.6593], ["Tm", 0.1642, 0.146, 0.6943], ["Tm", 0.9442, 0.8908, 0.7574], ["O", 0.006, 0.5157, 0.6593], ["O", 0.9943, 0.078, 0.7891], ["O", 0.9789, 0.007, 0.9627], ["Tm", 0.0211, 0.7824, 0.6866], ["O", 0.002, 0.4217, 0.9081], ["Tm", 0.3642, 0.8601, 0.9341], ["Ti", 0.03, 0.1851, 0.8767], ["O", 0.9947, 0.9853, 0.6619], ["O", 0.4385, 0.8586, 0.7799], ["Tm", 0.2825, 0.9182, 0.7558], ["Tm", 0.8665, 0.7763, 0.874], ["Tm", 0.5059, 0.2302, 0.9343], ["Tm", 0.0555, 0.6103, 0.8788], ["Tm", 0.4192, 0.7591, 0.8629], ["O", 0.1945, 0.3484, 0.8842], ["Tm", 0.4543, 0.8622, 0.6873], ["Tm", 0.6822, 0.6614, 0.81], ["Tm", 0.7898, 0.9814, 0.938], ["O", 0.7382, 0.364, 0.783], ["Tm", 0.4223, 0.4491, 0.8643], ["O", 0.3304, 0.0356, 0.9103], ["Tm", 0.3468, 0.5001, 0.6886], ["O", 0.6386, 0.8079, 0.9632], ["O", 0.6626, 0.5701, 0.8529], ["O", 0.509, 0.0326, 0.9631], ["O", 0.1757, 0.8489, 0.9611], ["O", 0.1698, 0.3252, 0.6622], ["O", 0.3078, 0.1486, 0.6578], ["O", 0.6922, 0.3478, 0.9628], ["O", 0.5073, 0.0368, 0.6576], ["O", 0.6627, 0.2139, 0.8484], ["Ti", 0.826, 0.0067, 0.8129], ["O", 0.4231, 0.0164, 0.7174], ["O", 0.8347, 0.8575, 0.8327], ["O", 0.1965, 0.8367, 0.6589], ["O", 0.9439, 0.1824, 0.8398], ["O", 0.6541, 0.9936, 0.7193], ["O", 0.077, 0.8168, 0.8594], ["O", 0.8185, 0.6702, 0.9624], ["O", 0.326, 0.673, 0.9615], ["O", 0.652, 0.3439, 0.7168], ["O", 0.4883, 0.4851, 0.9622], ["O", 0.2019, 0.6429, 0.8362], ["Tm", 0.8508, 0.365, 0.6886], ["Tm", 0.0661, 0.737, 0.8132], ["O", 0.165, 0.3447, 0.9609], ["O", 0.7513, 0.1143, 0.7893], ["O", 0.8376, 0.1891, 0.9621], ["O", 0.9016, 0.5211, 0.8411], ["Tm", 0.8545, 0.329, 0.818], ["Ti", 0.8632, 0.3495, 0.9378], ["Ti", 0.6818, 0.089, 0.8783], ["O", 0.3366, 0.6645, 0.6594], ["O", 0.8556, 0.124, 0.8975], ["O", 0.0696, 0.0416, 0.8893], ["O", 0.8861, 0.3188, 0.7335], ["Tm", 0.1435, 0.0043, 0.9365], ["O", 0.8574, 0.5973, 0.8996], ["O", 0.7783, 0.7811, 0.7179], ["O", 0.7714, 0.823, 0.9086], ["Tm", 0.9222, 0.5235, 0.7578], ["Tm", 0.5744, 0.8265, 0.7505], ["Tm", 0.6468, 0.1946, 0.7502], ["O", 0.1186, 0.9341, 0.723], ["O", 0.4506, 0.6097, 0.8248], ["O", 0.1457, 0.6932, 0.7704], ["O", 0.553, 0.9435, 0.9011]]}, "structure_after_r2scan": {"lattice_angstrom": [[9.228, 5.328, 0.0], [-9.228, 5.328, 0.0], [0.0, 0.0, 44.005]], "sites_fractional": [["Si", 0.0049, 0.5066, 0.6229], ["Si", 0.1812, 0.8359, 0.6217], ["Si", 0.0015, 0.9954, 0.6234], ["Si", 0.1662, 0.3284, 0.6247], ["Si", 0.3332, 0.6629, 0.6225], ["Si", 0.3308, 0.163, 0.6208], ["Si", 0.5055, 0.5013, 0.6234], ["Si", 0.6624, 0.8336, 0.6235], ["Si", 0.5046, 0.0075, 0.6209], ["Si", 0.6707, 0.3362, 0.6219], ["Si", 0.8335, 0.6669, 0.6224], ["Si", 0.8361, 0.1666, 0.6242], ["C", 0.1706, 0.666, 0.6075], ["C", 0.338, 0.0029, 0.6064], ["C", 0.164, 0.1641, 0.6085], ["C", 0.3348, 0.496, 0.6096], ["C", 0.4986, 0.8343, 0.6086], ["C", 0.5013, 0.3332, 0.6089], ["C", 0.668, 0.6692, 0.6089], ["C", 0.8344, 0.9986, 0.6099], ["C", 0.6735, 0.1708, 0.6081], ["C", 0.8357, 0.5023, 0.6082], ["C", 0.0055, 0.8318, 0.6095], ["C", 0.0025, 0.335, 0.6103], ["Si", 0.1673, 0.6663, 0.5652], ["Si", 0.3339, 0.0002, 0.5646], ["Si", 0.1655, 0.1662, 0.5656], ["Si", 0.3332, 0.4987, 0.5661], ["Si", 0.4994, 0.8333, 0.5656], ["Si", 0.5002, 0.3334, 0.5656], ["Si", 0.6667, 0.6672, 0.5657], ["Si", 0.8335, 0.9998, 0.5662], ["Si", 0.6684, 0.1677, 0.5654], ["Si", 0.8338, 0.5004, 0.5655], ["Si", 0.0011, 0.833, 0.5659], ["Si", 0.0005, 0.3336, 0.5664], ["C", 0.1667, 0.5, 0.5514], ["C", 0.3333, 0.8333, 0.5514], ["C", 0.1667, 1.0, 0.5514], ["C", 0.3333, 0.3333, 0.5514], ["C", 0.5, 0.6667, 0.5514], ["C", 0.5, 0.1667, 0.5514], ["C", 0.6667, 0.5, 0.5514], ["C", 0.8333, 0.8333, 0.5514], ["C", 0.6667, 1.0, 0.5514], ["C", 0.8333, 0.3333, 0.5514], ["C", 0.0, 0.6667, 0.5514], ["C", 0.0, 0.1667, 0.5514], ["Si", 0.1667, 0.5, 0.5083], ["Si", 0.3333, 0.8333, 0.5083], ["Si", 0.1667, 1.0, 0.5083], ["Si", 0.3333, 0.3333, 0.5083], ["Si", 0.5, 0.6667, 0.5083], ["Si", 0.5, 0.1667, 0.5083], ["Si", 0.6667, 0.5, 0.5083], ["Si", 0.8333, 0.8333, 0.5083], ["Si", 0.6667, 1.0, 0.5083], ["Si", 0.8333, 0.3333, 0.5083], ["Si", 0.0, 0.6667, 0.5083], ["Si", 0.0, 0.1667, 0.5083], ["C", 0.1667, 0.6667, 0.494], ["C", 0.3333, 0.0, 0.494], ["C", 0.1667, 0.1667, 0.494], ["C", 0.3333, 0.5, 0.494], ["C", 0.5, 0.8333, 0.494], ["C", 0.5, 0.3333, 0.494], ["C", 0.6667, 0.6667, 0.494], ["C", 0.8333, 0.0, 0.494], ["C", 0.6667, 0.1667, 0.494], ["C", 0.8333, 0.5, 0.494], ["C", 0.0, 0.8333, 0.494], ["C", 0.0, 0.3333, 0.494], ["Si", 0.1667, 0.6667, 0.4511], ["Si", 0.3333, 0.0, 0.4511], ["Si", 0.1667, 0.1667, 0.4511], ["Si", 0.3333, 0.5, 0.4511], ["Si", 0.5, 0.8333, 0.4511], ["Si", 0.5, 0.3333, 0.4511], ["Si", 0.6667, 0.6667, 0.4511], ["Si", 0.8333, 0.0, 0.4511], ["Si", 0.6667, 0.1667, 0.4511], ["Si", 0.8333, 0.5, 0.4511], ["Si", 0.0, 0.8333, 0.4511], ["Si", 0.0, 0.3333, 0.4511], ["C", 1.0, 0.5, 0.4369], ["C", 0.1667, 0.8333, 0.4369], ["C", 0.0, 0.0, 0.4369], ["C", 0.1667, 0.3333, 0.4369], ["C", 0.3333, 0.6667, 0.4369], ["C", 0.3333, 0.1667, 0.4369], ["C", 0.5, 0.5, 0.4369], ["C", 0.6667, 0.8333, 0.4369], ["C", 0.5, 1.0, 0.4369], ["C", 0.6667, 0.3333, 0.4369], ["C", 0.8333, 0.6667, 0.4369], ["C", 0.8333, 0.1667, 0.4369], ["Si", 1.0, 0.5, 0.3939], ["Si", 0.1667, 0.8333, 0.3939], ["Si", 0.0, 0.0, 0.3939], ["Si", 0.1667, 0.3333, 0.3939], ["Si", 0.3333, 0.6667, 0.3939], ["Si", 0.3333, 0.1667, 0.3939], ["Si", 0.5, 0.5, 0.3939], ["Si", 0.6667, 0.8333, 0.3939], ["Si", 0.5, 1.0, 0.3939], ["Si", 0.6667, 0.3333, 0.3939], ["Si", 0.8333, 0.6667, 0.3939], ["Si", 0.8333, 0.1667, 0.3939], ["C", 0.1667, 0.6667, 0.3796], ["C", 0.3333, 0.0, 0.3796], ["C", 0.1667, 0.1667, 0.3796], ["C", 0.3333, 0.5, 0.3796], ["C", 0.5, 0.8333, 0.3796], ["C", 0.5, 0.3333, 0.3796], ["C", 0.6667, 0.6667, 0.3796], ["C", 0.8333, 0.0, 0.3796], ["C", 0.6667, 0.1667, 0.3796], ["C", 0.8333, 0.5, 0.3796], ["C", 0.0, 0.8333, 0.3796], ["C", 0.0, 0.3333, 0.3796], ["H", 0.1667, 0.6667, 0.3552], ["H", 0.3333, 0.0, 0.3552], ["H", 0.1667, 0.1667, 0.3552], ["H", 0.3333, 0.5, 0.3552], ["H", 0.5, 0.8333, 0.3552], ["H", 0.5, 0.3333, 0.3552], ["H", 0.6667, 0.6667, 0.3552], ["H", 0.8333, 0.0, 0.3552], ["H", 0.6667, 0.1667, 0.3552], ["H", 0.8333, 0.5, 0.3552], ["H", 0.0, 0.8333, 0.3552], ["H", 0.0, 0.3333, 0.3552], ["Si", 0.9967, 0.4995, 0.0014], ["Si", 0.1666, 0.8319, 0.9997], ["Si", 0.995, 0.9987, 0.0006], ["Si", 0.164, 0.3319, 0.9989], ["Si", 0.3288, 0.6624, 0.0002], ["Si", 0.3301, 0.1656, 0.0001], ["Si", 0.4938, 0.4982, 0.9985], ["Si", 0.6555, 0.8256, 0.0004], ["Si", 0.5011, 0.0043, 0.0007], ["Si", 0.6715, 0.3381, 1.0], ["Si", 0.8283, 0.6656, 0.9992], ["Si", 0.8335, 0.1695, 0.0005], ["C", 0.1643, 0.6658, 0.0142], ["C", 0.3319, 0.0002, 0.0143], ["C", 0.1636, 0.1653, 0.0139], ["C", 0.33, 0.4978, 0.0143], ["C", 0.4942, 0.833, 0.0144], ["C", 0.4994, 0.3331, 0.0128], ["C", 0.6613, 0.6634, 0.0144], ["C", 0.8275, 0.9979, 0.0134], ["C", 0.6678, 0.1695, 0.0144], ["C", 0.8327, 0.5023, 0.015], ["C", 0.9988, 0.8329, 0.0133], ["C", 0.9991, 0.3331, 0.0146], ["Si", 0.1663, 0.6666, 0.0572], ["Si", 0.3329, 0.9999, 0.0571], ["Si", 0.1663, 0.1665, 0.057], ["Si", 0.3329, 0.4996, 0.0569], ["Si", 0.4987, 0.833, 0.0572], ["Si", 0.5002, 0.3336, 0.0566], ["Si", 0.6653, 0.6655, 0.0569], ["Si", 0.8321, 0.9996, 0.057], ["Si", 0.6671, 0.1674, 0.0573], ["Si", 0.8329, 0.5004, 0.0574], ["Si", 1.0, 0.8331, 0.0567], ["Si", 0.0, 0.3332, 0.0573], ["C", 0.1667, 0.5, 0.0714], ["C", 0.3333, 0.8333, 0.0714], ["C", 0.1667, 1.0, 0.0714], ["C", 0.3333, 0.3333, 0.0714], ["C", 0.5, 0.6667, 0.0714], ["C", 0.5, 0.1667, 0.0714], ["C", 0.6667, 0.5, 0.0714], ["C", 0.8333, 0.8333, 0.0714], ["C", 0.6667, 1.0, 0.0714], ["C", 0.8333, 0.3333, 0.0714], ["C", 0.0, 0.6667, 0.0714], ["C", 0.0, 0.1667, 0.0714], ["Si", 0.1667, 0.5, 0.1144], ["Si", 0.3333, 0.8333, 0.1144], ["Si", 0.1667, 1.0, 0.1144], ["Si", 0.3333, 0.3333, 0.1144], ["Si", 0.5, 0.6667, 0.1144], ["Si", 0.5, 0.1667, 0.1144], ["Si", 0.6667, 0.5, 0.1144], ["Si", 0.8333, 0.8333, 0.1144], ["Si", 0.6667, 1.0, 0.1144], ["Si", 0.8333, 0.3333, 0.1144], ["Si", 0.0, 0.6667, 0.1144], ["Si", 0.0, 0.1667, 0.1144], ["C", 0.1667, 0.6667, 0.1288], ["C", 0.3333, 0.0, 0.1288], ["C", 0.1667, 0.1667, 0.1288], ["C", 0.3333, 0.5, 0.1288], ["C", 0.5, 0.8333, 0.1288], ["C", 0.5, 0.3333, 0.1288], ["C", 0.6667, 0.6667, 0.1288], ["C", 0.8333, 0.0, 0.1288], ["C", 0.6667, 0.1667, 0.1288], ["C", 0.8333, 0.5, 0.1288], ["C", 0.0, 0.8333, 0.1288], ["C", 0.0, 0.3333, 0.1288], ["Si", 0.1667, 0.6667, 0.1717], ["Si", 0.3333, 0.0, 0.1717], ["Si", 0.1667, 0.1667, 0.1717], ["Si", 0.3333, 0.5, 0.1717], ["Si", 0.5, 0.8333, 0.1717], ["Si", 0.5, 0.3333, 0.1717], ["Si", 0.6667, 0.6667, 0.1717], ["Si", 0.8333, 0.0, 0.1717], ["Si", 0.6667, 0.1667, 0.1717], ["Si", 0.8333, 0.5, 0.1717], ["Si", 0.0, 0.8333, 0.1717], ["Si", 0.0, 0.3333, 0.1717], ["C", 1.0, 0.5, 0.1858], ["C", 0.1667, 0.8333, 0.1858], ["C", 0.0, 0.0, 0.1858], ["C", 0.1667, 0.3333, 0.1858], ["C", 0.3333, 0.6667, 0.1858], ["C", 0.3333, 0.1667, 0.1858], ["C", 0.5, 0.5, 0.1858], ["C", 0.6667, 0.8333, 0.1858], ["C", 0.5, 1.0, 0.1858], ["C", 0.6667, 0.3333, 0.1858], ["C", 0.8333, 0.6667, 0.1858], ["C", 0.8333, 0.1667, 0.1858], ["Si", 1.0, 0.5, 0.2289], ["Si", 0.1667, 0.8333, 0.2289], ["Si", 0.0, 0.0, 0.2289], ["Si", 0.1667, 0.3333, 0.2289], ["Si", 0.3333, 0.6667, 0.2289], ["Si", 0.3333, 0.1667, 0.2289], ["Si", 0.5, 0.5, 0.2289], ["Si", 0.6667, 0.8333, 0.2289], ["Si", 0.5, 1.0, 0.2289], ["Si", 0.6667, 0.3333, 0.2289], ["Si", 0.8333, 0.6667, 0.2289], ["Si", 0.8333, 0.1667, 0.2289], ["C", 0.1667, 0.6667, 0.2432], ["C", 0.3333, 0.0, 0.2432], ["C", 0.1667, 0.1667, 0.2432], ["C", 0.3333, 0.5, 0.2432], ["C", 0.5, 0.8333, 0.2432], ["C", 0.5, 0.3333, 0.2432], ["C", 0.6667, 0.6667, 0.2432], ["C", 0.8333, 0.0, 0.2432], ["C", 0.6667, 0.1667, 0.2432], ["C", 0.8333, 0.5, 0.2432], ["C", 0.0, 0.8333, 0.2432], ["C", 0.0, 0.3333, 0.2432], ["H", 0.1667, 0.6667, 0.2675], ["H", 0.3333, 0.0, 0.2675], ["H", 0.1667, 0.1667, 0.2675], ["H", 0.3333, 0.5, 0.2675], ["H", 0.5, 0.8333, 0.2675], ["H", 0.5, 0.3333, 0.2675], ["H", 0.6667, 0.6667, 0.2675], ["H", 0.8333, 0.0, 0.2675], ["H", 0.6667, 0.1667, 0.2675], ["H", 0.8333, 0.5, 0.2675], ["H", 0.0, 0.8333, 0.2675], ["H", 0.0, 0.3333, 0.2675], ["O", 0.279, 0.6746, 0.9006], ["O", 0.3716, 0.3063, 0.7079], ["Tm", 0.2746, 0.1554, 0.7933], ["Tm", 0.4856, 0.181, 0.6877], ["O", 0.5367, 0.3577, 0.9004], ["Tm", 0.5436, 0.0072, 0.8124], ["O", 0.3251, 0.1575, 0.9622], ["O", 0.4494, 0.095, 0.7792], ["O", 0.0428, 0.4042, 0.7877], ["O", 0.3286, 0.1968, 0.8393], ["O", 0.3995, 0.9144, 0.8477], ["Tm", 0.69, 0.5413, 0.697], ["O", 0.1591, 0.9153, 0.7893], ["O", 0.8376, 0.1649, 0.6621], ["Tm", 0.8214, 0.9754, 0.6907], ["O", 0.9865, 0.4879, 0.9642], ["O", 0.6464, 0.8391, 0.6607], ["O", 0.6755, 0.344, 0.6597], ["O", 0.2499, 0.3343, 0.776], ["O", 0.9008, 0.5658, 0.7129], ["Tm", 0.0244, 0.2253, 0.7611], ["Tm", 0.6537, 0.5845, 0.9295], ["O", 0.7102, 0.2264, 0.9079], ["Tm", 0.2745, 0.5552, 0.7944], ["Tm", 0.2756, 0.4854, 0.9285], ["O", 0.669, 0.9351, 0.8439], ["O", 0.7453, 0.822, 0.7829], ["O", 0.4193, 0.6644, 0.7191], ["Tm", 0.2743, 0.9999, 0.8649], ["O", 0.9953, 0.074, 0.7246], ["Tm", 0.7244, 0.3897, 0.8736], ["O", 0.4682, 0.5822, 0.8963], ["O", 0.5203, 0.5089, 0.6611], ["O", 0.8837, 0.6533, 0.7836], ["O", 0.8295, 0.6672, 0.6601], ["Tm", 0.1708, 0.1227, 0.6942], ["Tm", 0.9538, 0.8607, 0.7569], ["O", 0.0072, 0.5258, 0.6599], ["O", 0.0124, 0.0485, 0.7882], ["O", 0.986, 0.9979, 0.9627], ["Tm", 0.0296, 0.7469, 0.6848], ["O", 0.0162, 0.3981, 0.91], ["Tm", 0.3722, 0.8394, 0.9348], ["Ti", 0.0472, 0.1602, 0.8758], ["O", 0.9995, 0.9833, 0.6614], ["O", 0.4521, 0.8243, 0.7797], ["Tm", 0.2952, 0.8876, 0.7558], ["Tm", 0.8851, 0.7544, 0.8758], ["Tm", 0.515, 0.1979, 0.9339], ["Tm", 0.0745, 0.5808, 0.8792], ["Tm", 0.4371, 0.7323, 0.8634], ["O", 0.2099, 0.3211, 0.8862], ["Tm", 0.4623, 0.8502, 0.6866], ["Tm", 0.6966, 0.6358, 0.811], ["Tm", 0.7969, 0.965, 0.9372], ["O", 0.7511, 0.3321, 0.783], ["Tm", 0.4335, 0.4198, 0.8642], ["O", 0.3348, 0.0072, 0.9107], ["Tm", 0.3452, 0.4841, 0.6883], ["O", 0.6351, 0.8133, 0.9636], ["O", 0.6792, 0.5481, 0.8543], ["O", 0.5087, 0.0201, 0.9633], ["O", 0.1816, 0.8386, 0.9618], ["O", 0.168, 0.3151, 0.6626], ["O", 0.3161, 0.1457, 0.6573], ["O", 0.6898, 0.3431, 0.9622], ["O", 0.5131, 0.029, 0.6577], ["O", 0.6774, 0.1872, 0.8481], ["Ti", 0.8441, 0.979, 0.8129], ["O", 0.4334, 0.0022, 0.7175], ["O", 0.8563, 0.8315, 0.8333], ["O", 0.2118, 0.8392, 0.6581], ["O", 0.9689, 0.1596, 0.8383], ["O", 0.6622, 0.9761, 0.7202], ["O", 0.0941, 0.7861, 0.8604], ["O", 0.816, 0.6604, 0.963], ["O", 0.3221, 0.6567, 0.9628], ["O", 0.6607, 0.3191, 0.7172], ["O", 0.4796, 0.4932, 0.9611], ["O", 0.2198, 0.6169, 0.8365], ["Tm", 0.8568, 0.3533, 0.6881], ["Tm", 0.0758, 0.7057, 0.8138], ["O", 0.1629, 0.3301, 0.9623], ["O", 0.7721, 0.0886, 0.789], ["O", 0.8391, 0.1787, 0.9619], ["O", 0.9176, 0.4921, 0.8414], ["Tm", 0.8695, 0.2994, 0.8179], ["Ti", 0.8754, 0.3437, 0.9382], ["Ti", 0.6943, 0.0638, 0.8783], ["O", 0.3354, 0.6533, 0.6597], ["O", 0.8709, 0.1016, 0.8953], ["O", 0.078, 0.011, 0.8884], ["O", 0.9027, 0.2989, 0.7318], ["Tm", 0.151, 0.9917, 0.9371], ["O", 0.8732, 0.5677, 0.9003], ["O", 0.7606, 0.754, 0.7205], ["O", 0.7844, 0.7974, 0.9104], ["Tm", 0.9304, 0.4957, 0.7577], ["Tm", 0.5948, 0.7973, 0.7482], ["Tm", 0.654, 0.1646, 0.7488], ["O", 0.1229, 0.9017, 0.7221], ["O", 0.4645, 0.58, 0.8254], ["O", 0.1565, 0.6644, 0.7707], ["O", 0.5685, 0.9213, 0.9024]]}, "definitions": "The barrier for holes is the channel's valence edge less the insulator's, and that for electrons is the insulator's conduction edge less the channel's. By our own rule, the glass's valence edge passes over one filled level for every 20 anions, which in oxides usually puts it 0.2 to 0.7 eV under the highest, and with nitrogen can put it further. Its conduction edge passes over up to as many empty levels that are spread over fewer than ten atoms.", "run_times": ["r²SCAN and HSE06 on the channel's crystal in our DFT code (8 atoms): 8 s on 16 vCPUs (Intel Xeon).", "melt, quench and vibrations of the glass with PET-MAD, 6 runs (102 atoms): 2,441 to 3,265 s each on 4 vCPUs (AMD EPYC).", "r²SCAN relaxation of the glass in our DFT code, 6 runs (102 atoms): 135 to 993 s each on 16 vCPUs (AMD EPYC, Intel Xeon).", "levels of the glass in our DFT code, once with HSE06 and twice with dielectric-dependent PBE0, 6 runs (102 atoms): 240 to 572 s each on 16 vCPUs (AMD EPYC, Intel Xeon).", "melt and quench of the insulator on the channel with PET-MAD, 10 runs (272 atoms): 594 to 1,373 s each on 16 vCPUs (AMD EPYC, Intel Xeon).", "r²SCAN relaxation of the stack in our DFT code, 10 runs (368 atoms): 253 to 580 s each on 16 vCPUs (Intel Xeon)."]}